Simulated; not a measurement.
{"material": "amorphous Si₆₆Ca₃₄ oxynitride with 59% N", "nominal_atomic_percent": {"Ca": 14.9, "N": 33.14, "O": 23.03, "Si": 28.92}, "how_its_cells_were_made": "The learned potential PET-MAD-S 1.6 cooled 6 melts of about 103 atoms (starting temperature 3400 to 4400 K) at 75 to 96 K/ps, with its pressure corrected to DFT's, to 45% of their starting temperature, and then to 300 K in a few ps. VASP, in r²SCAN+rVV10 without spin, then relaxed each glass's atoms and volume at 0 K. Springs kept the hot anions from pairing. So fast a quench leaves more disorder than a real glass has, and the composition may really crystallise or unmix.", "cells": 6, "density": {"method": "The volume that VASP's r²SCAN+rVV10 gave after the learned potential's quench.", "known_error": "It was 4% from the measured density (root mean square) in 45 oxide glasses and dense films.", "g_per_cm3": 2.92}, "thermal_conductivity": {"method": "Calculated by the harmonic theory of Allen and Feldman, in r²SCAN+rVV10 without spin, by our plane-wave PAW DFT code. That relaxed each cell's atoms again at its volume, to 0.003 eV/Å, and found its force constants by perturbation theory, at 500 eV and Γ. They were interpolated to 4×4×4 wavevectors, with the long-ranged forces of the Born charges. A mode's diffusivity sums its couplings to the others by the heat flux, and we gave that sum's delta function a Gaussian's standard deviation of 1.4 meV, which is four spacings of the lower half of the modes. The modes have Bose–Einstein statistics, and the structure is frozen at every temperature. Anharmonicity, the long free paths of sound waves, any electrons' heat and a film's interfaces are left out.", "known_error": "It usually reads low, and it failed its check on films. For about 55 bulk oxide glasses at room temperature, it gave a median 0.8 of the measured value, and 0.65 to 1.1 for eight in ten. About a quarter of those were measured as diffusivities, which we multiplied by our own heat capacities. For 19 oxide and nitride films the median was 0.8 too, but that range was 0.5 to 1.6, and it predicted the changes between one laboratory's films no better than assuming none. In–Zn and In–Ga–Zn oxides read 0.45 to 0.75, and no oxide of Hf or Zr could be checked. Other temperatures are nearly unchecked, and the cold values can be much lower still, as Si₃N₄'s was at 100 K.", "numerical_tests": "In tests on three to fourteen oxide cells each, other k-points, a higher cutoff or HSE06 moved the value at 300 K by under 2%. Twice the atoms moved Al₂O₃'s by 2%, and SiO₂'s by −1 ± 8%. VASP's force constants, with our own sum, agreed within 3% in two cells.", "at_300_k_w_per_m_k": 0.96, "its_standard_error_over_the_cells": 0.01, "by_cell_at_300_k_w_per_m_k": {"1": 0.935, "2": 0.984, "3": 0.99, "4": 0.949, "5": 0.931, "6": 0.971}, "thermal_diffusivity_at_300_k_mm2_per_s": 0.469, "by_temperature_w_per_m_k": {"100 K": 0.446, "150 K": 0.645, "200 K": 0.786, "250 K": 0.886, "300 K": 0.96, "400 K": 1.06, "500 K": 1.12, "600 K": 1.16}}, "minimum_thermal_conductivity": {"method": "Cahill and Pohl's formula, for comparison, with the speeds of sound from Voigt's averages of VASP's r²SCAN+rVV10 elastic constants. For those a learned potential proposed how the ions follow a strain.", "known_error": "For about 75 oxides and nitrides, the value at 300 K was a median 1.0 times the measured one, and 0.7 to 1.6 for eight in ten. Such cells' Young's moduli average about a fifth under the measured ones, so the speeds are probably a tenth low.", "longitudinal_and_transverse_speeds_km_per_s": [7.35, 4.07], "at_300_k_w_per_m_k": 1.3, "at_high_temperature_w_per_m_k": 1.6}, "thermodynamics": {"method": "Our harmonic sums over the same r²SCAN+rVV10 modes of our DFT code, at constant volume.", "known_error": "They weren't checked against measurements. They leave out anharmonicity, expansion, the glass transition and the configurational entropy.", "heat_capacity_j_per_g_k": {"100 K": 0.24, "150 K": 0.39, "200 K": 0.515, "250 K": 0.618, "300 K": 0.703, "400 K": 0.826, "500 K": 0.905, "600 K": 0.957}, "vibrational_entropy_at_300_k_j_per_k_and_mole_of_atoms": 14.4, "zero_point_energy_mev_per_atom": 94.5}, "vibrations": {"method": "Our sums over the same harmonic r²SCAN+rVV10 modes and Allen–Feldman diffusivities of our DFT code, with the cells pooled. A participation ratio is 1 where all atoms share a mode's energy equally.", "known_error": "They weren't checked against measurements. In four cells of various glasses, VASP's wavenumbers agreed within about 5 cm⁻¹ (root mean square). So small a cell describes the lowest band poorly, and overstates a localised mode's participation ratio.", "columns": ["per cent of the modes", "their mean diffusivity in mm²/s", "per cent of the conductivity at 300 K", "their mean participation ratio at Γ", "per cent of the infrared intensity at Γ, by the Born charges of every cell"], "by_wavenumber_per_cm": {"0 to 100": [4.1, 0.97, 13.2, 0.18, 0.7], "100 to 200": [13.5, 0.63, 27.5, 0.29, 3.0], "200 to 300": [14.2, 0.531, 22.7, 0.41, 4.5], "300 to 400": [13.1, 0.446, 15.7, 0.46, 4.9], "400 to 500": [11.9, 0.364, 10.1, 0.43, 7.8], "500 to 600": [7.8, 0.276, 4.3, 0.37, 6.7], "600 to 700": [6.2, 0.183, 1.8, 0.27, 5.6], "700 to 800": [7.1, 0.171, 1.5, 0.23, 13.6], "800 to 900": [7.2, 0.192, 1.4, 0.2, 18.1], "900 to 1000": [6.5, 0.186, 0.9, 0.15, 17.9], "1000 to 1100": [5.2, 0.229, 0.7, 0.13, 11.5], "1100 to 1200": [2.7, 0.129, 0.2, 0.05, 4.7], "1200 to 1300": [0.3, 0.067, 0.0, 0.02, 0.9]}}, "dielectric_response": {"method": "Perturbation theory in r²SCAN+rVV10 by our DFT code, on a shifted 2×2×2 mesh, with the ions' part from the harmonic modes at Γ. One soft mode can dominate that part in a cell, so these are medians over every cell.", "known_error": "These weren't themselves checked against measurements. In 356 oxide cells both constants were a median 2% above those of a method in VASP, whose static constant erred by about 25% against measured oxides. That one was 1.6 to 1.8 times too high for five of nine films with much La or Zr, and only 0.4 to 0.6 of the four highest measured constants, those of Nb₂O₅, SrTa₂O₆, LaLuO₃ and a bismuth borate.", "electronic_dielectric_constant": 3.47, "static_dielectric_constant": 10.3, "mean_born_charges_e": {"Ca": 2.41, "N": -2.34, "O": -2.01, "Si": 3.05}}, "run_times": ["r²SCAN+rVV10 relaxation, perturbation theory with a field and Allen–Feldman sums in our DFT code, 6 runs (102 to 103 atoms): 421 to 618 s each on 16 vCPUs (AMD EPYC)."]}